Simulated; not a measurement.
{"formula": "TiTe3", "space_group": "P2_1/m", "property": "electric field gradients and quadrupole couplings", "method": {"name": "r²SCAN+rVV10", "program": "dft", "known_error": "In our tests on 74 crystals, 83 quadrupole couplings of various elements lay typically 10% from the measured ones, and within 25% four times in five, though small ones can be far off."}, "notes": ["The gradients are for atoms at rest. Vzz is the tensor's principal value of largest size. A coupling is the size of eQVzz/h, for the isotope's tabulated quadrupole moment Q (Stone, IAEA, INDC(NDS)-0833, 2021). A site's number counts its element's sites in the structure's order.", "Spin–orbit coupling is left out, which can move the gradients at and beside Te. In our tests it moved some heavy elements' by next to nothing, and Bi's in Bi₂Se₃ by over half."], "caution": "Some of these results are doubtful; see the notes after them.", "values": {"sites": {"Ti": {"Vzz_1e21_V_per_m2": 1.11, "asymmetry": 0.25, "Vzz_axis": "at 68° to its shortest bond (to Te)", "isotope": "49Ti", "quadrupole_coupling_size_MHz": 6.65, "highest_NQR_line_MHz": 1.42}, "Te1": {"Vzz_1e21_V_per_m2": 48.8, "asymmetry": 0.17}, "Te2": {"Vzz_1e21_V_per_m2": 48.9, "asymmetry": 0.22}, "Te3": {"Vzz_1e21_V_per_m2": -10.1, "asymmetry": 0.85}}}, "structure": {"cell": {"a": 5.885, "b": 3.749, "c": 9.993, "beta": 98.53}, "sites": [["Ti", "2e", 0.2145, 0.25, 0.3325], ["Te", "2e", 0.0676, 0.25, 0.8238], ["Te", "2e", 0.5949, 0.25, 0.8334], ["Te", "2e", 0.7338, 0.25, 0.4524]], "relaxed_in": "r²SCAN+rVV10", "starting_structure": "a calculated one from the Alexandria database"}, "ground_state": {"method": "r²SCAN+rVV10", "program": "dft", "energy_above_hull_meV_per_atom": 40, "magnetic_order": "none"}, "notes_on_the_results": {"notes": ["At Te1, Te2 and Te3, a coarser mesh of k-points may change the gradient by up to a quarter, or by 0.04 × 10²¹ V/m² where it is small.", "Where the asymmetry is near 1, Vzz's sign and axis say little."]}, "run_times": {"this_property": ["r²SCAN+rVV10 single point with electric field gradients, 2 runs (8 atoms): 13 s (880 k-points) and 25 s (1,848 k-points) on 16 vCPUs (AMD EPYC)."]}}